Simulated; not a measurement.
{"formula": "SiC", "space_group": "P3m1", "property": "elastic stiffness", "method": {"name": "r²SCAN, from the stresses under strains of about 1% with the atoms relaxed, at 0 K", "program": "our DFT code", "known_error": "In our tests of r²SCAN on semiconductors and insulators without moments, the bulk modulus was typically 6% from the measured one (167 crystals), and the shear modulus 4%, mostly too high (57)."}, "notes": ["The constants are the independent ones, in Voigt's notation, with x along a and y in the plane of a and b.", "The first three moduli are a polycrystal's, as Hill's means of Reuss's and Voigt's bounds, and they give the sound speeds and the Debye temperature. The hydrostatic bulk modulus is a single crystal's, in the limit of zero pressure. The minimum conductivity is Cahill's estimate of what vibrations alone would carry in the same solid fully disordered, at high temperature, and isn't the crystal's.", "An elastically stable crystal can still have unstable vibrations.", "The remaining notes are on the crystal's structure and ground state.", "The gap in r²SCAN is typically 20 to 30% too narrow, by our tests."], "caution": "The crystal's structure or ground state is in some doubt; see the notes after the results.", "values": {"bulk_modulus_GPa": 228, "shear_modulus_GPa": 203, "young_modulus_GPa": 469, "poisson_ratio": 0.16, "elastically_stable": true, "elastic_constants_GPa": {"C11": 524, "C12": 110, "C13": 51.5, "C33": 575, "C44": 174, "C14": -6.3}, "density_g_per_cm3": 3.22, "hydrostatic_bulk_modulus_GPa": 228, "bulk_modulus_bounds_GPa": [228, 228], "shear_modulus_bounds_GPa": [200, 205], "universal_anisotropy_index": 0.12, "bulk_over_shear_modulus": 1.12, "young_moduli_along_x_y_z_GPa": [498, 498, 567], "linear_compressibilities_along_x_y_z_per_TPa": [1.46, 1.46, 1.48], "longitudinal_sound_speed_km_per_s": 12.4, "transverse_sound_speed_km_per_s": 7.93, "mean_sound_speed_km_per_s": 8.71, "debye_temperature_K": 1191, "minimum_lattice_thermal_conductivity_W_per_m_K": 3.3}, "measured": ["Measured on SiC (phase not stated): Debye temperature 1200 K (298 K).", "Measured on SiC (3C, F-43m): Debye temperature 1200 K (quoted as acoustic-phonon Debye temperature, approximate).", "Measured on SiC (phase not stated): Poisson's ratio 0.14 (ceramic grade SiC-2).", "Measured on SiC (phase not stated): Poisson's ratio 0.16 (ceramic, hot pressed).", "Measured on SiC (phase not stated): Poisson's ratio 0.17 (ceramic grade SiC-1).", "Measured on SiC (α, P63mc): Young's modulus 430 GPa (polycrystal, dynamic resonance).", "Measured on SiC (phase not stated): Young's modulus 450 GPa (ceramic, 298 K).", "Measured on SiC (phase not stated): Young's modulus 420 GPa (fibre).", "Measured on SiC (phase not stated): bulk modulus 220 GPa (approximate).", "Measured on SiC (phase not stated): bulk modulus 221.14 GPa (ceramic, 298 K, hot-pressed).", "Measured on SiC (β (3C), F-43m): bulk modulus 211 GPa (298 K, from elastic constants).", "Measured on SiC (6H, P63mc): density 3.211 g/cm³ (293 K).", "Measured on SiC (α, P63mc): density 3220 kg/m³ (298 K).", "Measured on SiC (4-layer polytype, P63mc): density 3.2 g/cm³ (ceramic, sintered, mixed 4H/6H, powder with 1.69 wt% O).", "Measured on SiC (phase not stated): longitudinal speed of sound 12000 m/s (ceramic, sintered, typical value).", "Measured on SiC (phase not stated): longitudinal speed of sound 12.18 km/s (ceramic, SiC-B grade, density 3.23 g/cm3).", "Measured on SiC (phase not stated): longitudinal speed of sound 11.7 km/s (ceramic, armour-grade tile, density 3.155 g/cm3, ultrasonic).", "Measured on SiC (alpha, P63mc): shear modulus 192 GPa (293 K).", "Measured on SiC (hexagonal (α)): shear modulus 192 GPa (ceramic, 293 K, high purity, hot-pressed powder).", "Measured on SiC (α, P63mc): shear modulus 165 GPa.", "Measured on SiC (phase not stated): transverse speed of sound 7.57 km/s (typical polycrystalline ceramic, density 3.16 g/cm3).", "Measured on SiC (phase not stated): transverse speed of sound 7600 m/s (ceramic, 1.8% porosity)."], "structure": {"cell": {"a": 3.078, "c": 67.986}, "sites": [["Si", "1a", 0, 0, 0], ["Si", "1a", 0, 0, 0.0741], ["Si", "1a", 0, 0, 0.1482], ["Si", "1a", 0, 0, 0.2963], ["Si", "1a", 0, 0, 0.3704], ["Si", "1a", 0, 0, 0.5185], ["Si", "1a", 0, 0, 0.5926], ["Si", "1a", 0, 0, 0.7408], ["Si", "1a", 0, 0, 0.8519], ["Si", "1b", "1/3", "2/3", 0.0371], ["Si", "1b", "1/3", "2/3", 0.1852], ["Si", "1b", "1/3", "2/3", 0.2593], ["Si", "1b", "1/3", "2/3", 0.4074], ["Si", "1b", "1/3", "2/3", 0.4815], ["Si", "1b", "1/3", "2/3", 0.6296], ["Si", "1b", "1/3", "2/3", 0.7037], ["Si", "1b", "1/3", "2/3", 0.7778], ["Si", "1b", "1/3", "2/3", 0.926], ["Si", "1c", "2/3", "1/3", 0.1111], ["Si", "1c", "2/3", "1/3", 0.2222], ["Si", "1c", "2/3", "1/3", 0.3333], ["Si", "1c", "2/3", "1/3", 0.4445], ["Si", "1c", "2/3", "1/3", 0.5556], ["Si", "1c", "2/3", "1/3", 0.6667], ["Si", "1c", "2/3", "1/3", 0.8148], ["Si", "1c", "2/3", "1/3", 0.8889], ["Si", "1c", "2/3", "1/3", 0.963], ["C", "1a", 0, 0, 0.0278], ["C", "1a", 0, 0, 0.1019], ["C", "1a", 0, 0, 0.176], ["C", "1a", 0, 0, 0.3241], ["C", "1a", 0, 0, 0.3982], ["C", "1a", 0, 0, 0.5463], ["C", "1a", 0, 0, 0.6204], ["C", "1a", 0, 0, 0.7686], ["C", "1a", 0, 0, 0.8797], ["C", "1b", "1/3", "2/3", 0.0649], ["C", "1b", "1/3", "2/3", 0.213], ["C", "1b", "1/3", "2/3", 0.2871], ["C", "1b", "1/3", "2/3", 0.4352], ["C", "1b", "1/3", "2/3", 0.5093], ["C", "1b", "1/3", "2/3", 0.6574], ["C", "1b", "1/3", "2/3", 0.7315], ["C", "1b", "1/3", "2/3", 0.8056], ["C", "1b", "1/3", "2/3", 0.9538], ["C", "1c", "2/3", "1/3", 0.139], ["C", "1c", "2/3", "1/3", 0.2501], ["C", "1c", "2/3", "1/3", 0.3612], ["C", "1c", "2/3", "1/3", 0.4723], ["C", "1c", "2/3", "1/3", 0.5834], ["C", "1c", "2/3", "1/3", 0.6945], ["C", "1c", "2/3", "1/3", 0.8426], ["C", "1c", "2/3", "1/3", 0.9167], ["C", "1c", "2/3", "1/3", 0.9908]], "relaxed_in": "r²SCAN", "starting_structure": "a calculated one from the Materials Project"}, "ground_state": {"method": "r²SCAN", "program": "our DFT code", "energy_above_hull_meV_per_atom": 0, "magnetic_order": "none"}, "notes_on_the_results": {"notes": ["The remaining notes are on the crystal's structure and ground state.", "Another structure of this formula is level with the crystal within the error of its estimate. The estimate rests on a stored DFT result in VASP's r²SCAN, shifted by a fit to the scale of our DFT code's r²SCAN. Only the shift depends on a structure that a learned potential relaxed."]}, "run_times": {"this_property": ["Our DFT code, r²SCAN relaxation in a fixed cell for the elastic constants, 5 runs (54 atoms, 100 k-points): from 30 s (3 steps) to 1.9 min (4 steps) on 16 vCPUs (AMD EPYC), summing to 6.8 min."]}}